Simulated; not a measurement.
{"formula": "La2RuRh3Sb4", "space_group": "P-4m2", "property": "optical response and colour of a metal", "method": {"name": "r²SCAN", "program": "dft", "known_error": "In our tests on 21 metals, its reflectance near 633 nm missed the measured one by 4 percentage points in the median, but by 19 to 28 in copper, TiN and AuAl₂, and in an earlier test by 38 in VN."}, "notes": ["The spectrum is that of independent particles, without local fields or spin–orbit coupling. The free electrons' damping isn't calculated, but taken as 0.1 eV. The transitions between bands are smeared by 0.1 eV, and their lifetimes, which would smooth peaks and dips, are left out.", "A reflectance is a flat surface's at normal incidence, and the colour is that of its mirror reflection in daylight. They and ε are means over polarisations. The film is free-standing and has that mean ε, and the sunlight is AM1.5G. The sphere is far smaller than the wavelength, and a value for a range is a mean over photon energy.", "r²SCAN misplaces the f levels of La, so the transitions from or to them are unreliable.", "The lowest plasmon is taken as the first energy at which ε₁ rises through zero with an ε₂ under 2, or under 5 if that zero is sharp. The strongest peak of energy loss can lie far higher. Over 8 eV ε₁ often grazes zero, so the plasmon can be many eV wide, and another zero could have counted. Its energy hasn't been tested against measurement."], "structure": {"cell": {"a": 4.527, "c": 10.574}, "sites": [["La", "2g", 0, 0.5, 0.2491], ["Ru", "1a", 0, 0, 0], ["Rh", "1b", 0.5, 0.5, 0], ["Rh", "2g", 0, 0.5, 0.623], ["Sb", "1c", 0.5, 0.5, 0.5], ["Sb", "1d", 0, 0, 0.5], ["Sb", "2g", 0, 0.5, 0.8689]], "relaxed_in": "r²SCAN", "starting_structure": "a calculated one from the Alexandria database"}, "values": {"unscreened_plasma_energy_of_free_electrons_eV": 3.31, "least_unscreened_plasma_energy_over_polarisations_eV": 2.12, "polarisation_of_plasmon_and_onset": "across c", "lowest_plasmon_eV": 15.6, "interband_onset_eV": null, "reflectance_percent": {"450 nm": 39, "550 nm": 47, "633 nm": 51, "650 nm": 52}, "permittivity_at_633_nm": {"ε1": -0.05, "ε2": 17}, "interband_ε2": {"0.5 eV": 48, "0.75 eV": 30, "1 eV": 25, "1.25 eV": 24, "1.5 eV": 18, "2 eV": 16, "3 eV": 11, "5 eV": 7.9}, "plasmonic_quality_−ε1/ε2_at_633_nm": 0.0, "colour_CIELAB": {"L*": 74, "a*": 1, "b*": 8, "C*": 8}, "sunlight_absorbed_by_an_opaque_piece_percent": 49, "daylight_through_a_10_nm_film_percent": 31, "width_of_hyperbolic_range_eV": 0.0, "absorption_of_a_small_sphere_in_water_um2_per_um3": {"400 to 700 nm": 18, "700 to 1350 nm": 6.6}, "mean_interband_ε2_from_800_to_2500_nm": 27}, "ground_state": {"method": "r²SCAN", "program": "dft", "energy_above_hull_meV_per_atom": 18, "magnetic_order": "none"}, "notes_on_the_results": {"notes": ["The free electrons' plasma energy is 3.31 eV (3.8 across c and 2.1 along c). The plasmon is given for light polarised across c, where the crystal conducts best. That polarisation's ε₁ first rises through zero at 0.99 eV, but with an ε₂ of 25 that is too damped to count as a plasmon. The lowest zero that is sharp, or has little loss, is the plasmon at 15.60 eV.", "Up to 8 eV, the mean ε₂ of the transitions between bands has a local peak of 8.4 at 7.2 eV. For light polarised across c, the ε₂ of the transitions between bands is already over 1 at 0.3 eV, the lowest energy that is looked at, so no onset is given. A clear window, in which it stays under 1 just above the plasmon, is looked for only where the plasmon lies under 5 eV.", "At 633 nm, by axis, ε is −0.14 + 19i across c and 0.14 + 15i along c. Depending on the polarisation, it reflects 53% across c and 48% along c, a contrast of 5 points.", "The absorption of a small sphere of it in water has no strong, clear peak between 0.5 and 5 eV, but rises to 50 μm² per μm³ by 5 eV. The sphere's plasmon needs ε₁ near −3.5 and a small ε₂.", "From 5.41 eV to 6.07 eV, ε₁ is negative for one polarisation and positive for another, and that is the widest of several such stretches. But to count as hyperbolic it has to be larger in size than ε₂ in both, and no such range is 0.05 eV wide. Within that stretch it comes nearest at 5.92 eV, where ε is 1.1 + 9.3i across c and −0.70 + 7.1i along c."]}, "run_times": {"this_property": ["r²SCAN single point with independent-particle optics (10 atoms, 294 k-points, 147-point k-mesh for the optics, 182 bands, k·p interpolation between the k-points): 2.0 min on 4 vCPUs (AMD EPYC)."]}}